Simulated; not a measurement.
{"formula": "Y2ScP2", "space_group": "P4/mbm", "property": "electric field gradients and quadrupole couplings", "method": {"name": "r²SCAN", "program": "dft", "known_error": "In our tests on 74 crystals, 83 quadrupole couplings of various elements lay typically 10% from the measured ones, and within 25% four times in five, though small ones can be far off."}, "notes": ["The gradients are for atoms at rest. Vzz is the tensor's principal value of largest size. A coupling is the size of eQVzz/h, for the isotope's tabulated quadrupole moment Q (Stone, IAEA, INDC(NDS)-0833, 2021)."], "caution": "Some of these results are doubtful; see the notes after them.", "structure": {"cell": {"a": 7.371, "c": 3.9}, "sites": [["Y", "4g", 0.1552, 0.6552, 0], ["Sc", "2b", 0, 0, 0.5], ["P", "4h", 0.3445, 0.8445, 0.5]], "relaxed_in": "r²SCAN", "starting_structure": "a calculated one from the Alexandria database"}, "values": {"sites": {"Y": {"Vzz_1e21_V_per_m2": -2.5, "asymmetry": 0.71}, "Sc": {"Vzz_1e21_V_per_m2": -1.99, "asymmetry": 0.0, "Vzz_axis": "along c", "isotope": "45Sc", "quadrupole_coupling_size_MHz": 10.6, "highest_NQR_line_MHz": 2.26}, "P": {"Vzz_1e21_V_per_m2": 0.5, "asymmetry": 0.57}}}, "ground_state": {"method": "r²SCAN", "program": "dft", "energy_above_hull_meV_per_atom": 71, "magnetic_order": "none", "kind_of_order_is_decided_in_this_method": false}, "notes_on_the_results": {"notes": ["At Y and P, a coarser mesh of k-points may change the gradient by up to a quarter, or by 0.04 × 10²¹ V/m² where it is small.", "The remaining notes are on the crystal's structure and ground state.", "The magnetic order is undecided, since the lowest states are too close to rank with confidence."]}, "run_times": {"this_property": ["r²SCAN single point with electric field gradients (10 atoms, 1,792 k-points): 12 s on 16 vCPUs (AMD EPYC).", "r²SCAN single point with electric field gradients (10 atoms, 882 k-points): 22 s on 4 vCPUs (AMD EPYC).", "Together these used 4.7 vCPU-minutes."]}}